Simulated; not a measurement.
{"formula": "HfFeIrGa", "space_group": "F-43m", "property": "electronic permittivity and Born charges", "method": {"name": "HSE06 perturbation theory, with the ions held, on the structure from r²SCAN, in its magnetic order and averaged over that order's domains", "program": "dft", "known_error": "In our tests of HSE06 on 15 magnetic insulators, beside four in which it gave no value or didn't finish, the electronic permittivity was typically 6% from the measured one, and no crystal's mean error was much over 10%, except in two compounds of Eu, whose values were 20 and 51% too high."}, "notes": ["HSE06, or a U, can also open a gap in a crystal that is really a metal, and an insulator's response then doesn't apply to it.", "The indices and the reflectance, at normal incidence, hold well below the gap and above the vibrations, and the polarisability is by Clausius and Mossotti's relation.", "The structure's stability wasn't tested in HSE06.", "The remaining notes are on the crystal's structure and ground state.", "r²SCAN puts the magnetic metals Cr, Fe and Co too low in energy beside many of their compounds, so one that has been made can seem unstable, most of all where that element is among its competing phases."], "caution": "Some of these results are doubtful; see the notes after them.", "values": {"electronic_permittivity": 25.9, "refractive_index": 5.09, "principal_refractive_indices": [5.092, 5.092, 5.092], "birefringence": 0.0, "reflectance_below_the_gap": 0.451, "electronic_polarisability_Å3_per_formula_unit": 12.5, "electronic_permittivity_tensor": [[25.9, 0, 0], [0, 25.9, 0], [0, 0, 25.9]], "born_charges_e": [{"site": "Hf", "mean": 4.83}, {"site": "Fe", "mean": -2.92}, {"site": "Ir", "mean": -4.87}, {"site": "Ga", "mean": 2.96}]}, "structure": {"cell": {"a": 6.168}, "sites": [["Hf", "4a", 0, 0, 0], ["Fe", "4c", 0.25, 0.25, 0.25], ["Ir", "4d", 0.75, 0.75, 0.75], ["Ga", "4b", 0.5, 0.5, 0.5]], "relaxed_in": "r²SCAN", "starting_structure": "a calculated one from the Open Quantum Materials Database"}, "ground_state": {"method": "r²SCAN", "program": "dft", "energy_above_hull_meV_per_atom": 151, "magnetic_order": "antiferromagnetic"}, "notes_on_the_results": {"notes": ["Those differ slightly, which adds to the error of any difference between the runs, and can by itself fail a check.", "The field's first k-mesh was too coarse, so HSE06's response is from a finer one.", "The crystal has no gap in r²SCAN, and a separate run found one of 0.54 eV in HSE06. That gap is without spin–orbit coupling, which could narrow or close it.", "Where the gap without exact exchange is narrow or closed, as it is here, HSE06's electronic permittivity can be far off.", "The remaining notes are on the crystal's structure and ground state.", "Only some starts reach its moments, and DFT often gives such a metal moments that the real one lacks, so this one's may not be real."]}, "run_times": {"this_property": ["HSE06 single point (8 atoms, 64 k-points, spin-polarised): 25 s on 16 vCPUs (Intel Xeon).", "HSE06 DFPT permittivity and Born charges with their ground state (8 atoms, 64 k-points, spin-polarised): 26 min on 16 vCPUs (Intel Xeon).", "PBEsol+U single point, 8 runs (8 atoms, spin-polarised): from 8 s (49 k-points, light settings) to 2.5 min (108 k-points) on 4 vCPUs (Intel Xeon), summing to 4.9 min.", "PBEsol+U search for the lowest filling of the orbitals, 2 runs (8 atoms, 25 k-points, spin-polarised, light settings): 9 to 77 s each on 4 vCPUs (Intel Xeon).", "PBEsol+U single point, 4 runs (8 atoms, spin-polarised): from 34 s (49 k-points, light settings) to 3.9 min (108 k-points) on 4 vCPUs (Intel Xeon), summing to 7.7 min.", "PBEsol+U single point with band energies (8 atoms, 864 k-points, bands at 180 k-points, spin-polarised): 33 s on 16 vCPUs (Intel Xeon).", "HSE06 DFPT permittivity and Born charges with their ground state (8 atoms, 256 k-points, further k-points of its own for the field's response, spin-polarised): 26 min on 32 vCPUs (Intel Xeon).", "Together these used 22 vCPU-hours."]}}